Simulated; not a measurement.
{"formula": "C3H2N2O3", "space_group": "P2_1/c", "property": "relaxed structure and formation energy", "method": {"name": "r²SCAN+rVV10", "program": "dft", "known_error": "On molecular and organic crystals with hydrogen in our tests, none with a Hubbard U, it put 14 formation energies 0.1 eV per atom below their measured enthalpies, and made volumes 5% too small, on average. Its competing phases and elements may have used any of our builds. Put on one zero, their energies agreed within 0.13 meV per atom in nine of ten, but about one magnetic run in fifty ended in another state."}, "notes": ["A learned potential took the relaxation's first steps, and DFT finished it. No distortion of lower symmetry was looked for, except any that an order of spins or orbitals brings, so the crystal may be unstable against one.", "The hull is built from a list of measured and predicted phases of these elements, in the same method. Most of those were relaxed by a learned potential and then loosely by DFT, which in a few left the potential's cell as it was.", "The formation energy leaves out zero-point energy, which matters with so much hydrogen, and in our tests those of compounds rich in N–H bonds lay 0.06 to 0.19 eV per atom below their measured enthalpies.", "The cohesive energy is relative to free atoms, and not to free molecules.", "An organic compound can lie far above the hull and still keep, since its bonds change only over high barriers.", "The groups are judged by their atoms' distances, and leave out bonds to metals.", "A label such as C1 counts that element's sites, in the structure's order.", "The formation energy is relative to graphite, H₂ molecules, O₂ molecules and N₂ molecules.", "Our list of phases has no other structure of this formula, so none was compared.", "The relaxed crystal is itself among the listed phases, one from the Materials Project.", "In a crystal of molecules, the gap in r²SCAN+rVV10 was typically 35 to 45% narrower than by G₀W₀ in our tests."], "values": {"formation_energy_eV_per_atom": -0.678, "energy_above_hull_meV_per_atom": 99, "cohesive_energy_eV_per_atom": 5.27, "band_gap_eV": 3.04, "gap_is_direct": false, "least_direct_gap_eV": 3.26, "density_g_per_cm3": 1.81, "volume_Å3_per_atom": 10.48, "magnetic_order": "none", "covalent_groups_of_non_metals_per_formula_unit": {"C3H2N2O3": 1}, "dimensions_of_bonding": 0, "is_polar": false, "nearest_neighbours_Å": {"H–N": 1.03, "C–O": 1.21}, "neighbours": {"C1 and C2": "1 O at 1.21 Å, 1 N at 1.35 to 1.36 Å (O–C–N 129°) and 1 C at 1.54 Å", "C3": "1 O at 1.21 Å and 2 N at 1.39 Å", "H1 and H2": "1 N at 1.03 Å, facing 1 O at 1.77 to 1.80 Å (N–H···O 165 to 169°)", "O1, O2 and O3": "1 C at 1.21 Å", "N1 and N2": "1 H at 1.03 Å and 2 C at 1.35 to 1.39 Å (C–N–C 111 to 112°)"}, "lowest_mixture_of_other_formulas": [{"formula": "C3H3O3N3", "space_group": "C2/c", "share_of_atoms": 0.8, "formation_energy_eV_per_atom": -0.711, "structure_is_from": "the Materials Project"}, {"formula": "CO2", "space_group": "Pa-3", "share_of_atoms": 0.15, "formation_energy_eV_per_atom": -1.384, "structure_is_from": "the Materials Project"}, {"formula": "C", "share_of_atoms": 0.05}], "energy_above_that_mixture_meV_per_atom": 99}, "structure": {"cell": {"a": 4.843, "b": 8.138, "c": 11.535, "beta": 112.84}, "sites": [["C", "4e", 0.028, 0.225, 0.2163], ["C", "4e", 0.1762, 0.2091, 0.3606], ["C", "4e", 0.4672, 0.1349, 0.7901], ["H", "4e", 0.1873, 0.1464, 0.595], ["H", "4e", 0.4117, 0.6884, 0.5149], ["O", "4e", 0.0762, 0.1344, 0.4267], ["O", "4e", 0.2082, 0.6637, 0.3513], ["O", "4e", 0.3242, 0.553, 0.7087], ["N", "4e", 0.2177, 0.1797, 0.6851], ["N", "4e", 0.4347, 0.2043, 0.8944]], "relaxed_in": "r²SCAN+rVV10", "before_relaxation": {"source": "a calculated one from the Materials Cloud three-dimensional crystals database, as copied in the data set Massive Atomic Diversity", "space_group": "P2_1/c", "cell": {"a": 4.976, "b": 8.418, "c": 11.485, "beta": 114.42}, "sites": [["C", "4e", 0.0269, 0.2182, 0.2031], ["C", "4e", 0.1766, 0.209, 0.3502], ["C", "4e", 0.4548, 0.1425, 0.7773], ["H", "4e", 0.1762, 0.1624, 0.5761], ["H", "4e", 0.4158, 0.6851, 0.5215], ["O", "4e", 0.0792, 0.139, 0.4178], ["O", "4e", 0.2081, 0.6559, 0.3651], ["O", "4e", 0.3426, 0.5618, 0.7222], ["N", "4e", 0.2085, 0.191, 0.67], ["N", "4e", 0.428, 0.2052, 0.8843]]}}, "notes_on_the_results": {"notes": ["The strongest bonds, judged by their lengths, form separate C₃H₂O₃N₂ groups, and the shortest contact between those is H–O at 1.77 Å. Between atoms other than H it is C–O at 2.70 Å.", "No moments survive from a start with parallel spins.", "The band gap is indirect, from Γ to a point near k = (0.48, 0.22, −0.37). The least direct gap lies at the zone-boundary point k = (0.5, 0, 0). Here k is in the reciprocal axes of the conventional cell."]}, "run_times": {"relaxation_and_ground_state": ["The learned potential PET-MAD, first guess at the structure, which DFT may not use (40 atoms): 22 s on 4 vCPUs (AMD EPYC).", "r²SCAN+rVV10 single point (40 atoms, 24 k-points, spin-polarised): 9 s on 16 vCPUs (AMD EPYC).", "r²SCAN+rVV10 relaxation, 2 runs (40 atoms): 12 s (24 k-points, 11 steps) and 15 s (96 k-points, 2 steps) on 16 vCPUs (AMD EPYC).", "r²SCAN+rVV10 single point with band energies, 2 runs (40 atoms, 30 k-points): 10 s (bands at 34 k-points) and 24 s (bands at 81 k-points) on 16 vCPUs.", "Together these used 20 vCPU-minutes."]}}